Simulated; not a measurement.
{"material": "amorphous Mg₀.₆Sr₀.₄O₁ on 4H-SiC", "family": "amorphous insulators on GaN and silicon carbide", "design": {"channel": "4H-SiC", "host": "Mg", "guest": "Sr", "share": 0.4, "nitrogen": 0}, "what": "one periodic stack of amorphous Mg₀.₆Sr₀.₄O₁ and 4H-SiC(0001), with two interfaces", "formula": "Mg33Sr22C120H24O67Si120", "method": "Quenched from the melt with the learned potential PET-MAD, and partly relaxed in r²SCAN with the channel's inner planes held. The barriers use this stack's line-up, HSE06 edges for the channel, and dielectric-dependent PBE0 edges for the vibrating glass. The channel is two mirrored halves, whose backs are capped with hydrogen and face each other across a gap.", "check_against_measurements": {"summary": "Barriers for holes were compared with 18 photoemission values from three groups, mostly of simple oxides on GaN. A change of insulator within one group's values was 0.63 eV off, against 1.03 eV for predicting no change, but among the metal oxides alone it was hardly better than predicting no change. Barriers for electrons failed the same check (1.6 eV off, no better than no change), and oxynitrides, the interface's own dipole and the other properties are unchecked.", "properties": {"barrier for holes": {"bar": "missed, with an error in a change of 0.63 eV, where 0.5 was allowed and predicting no change gives 1.03", "least_change_taken_as_resolved": "0.65 eV"}}, "failed": {"barrier for electrons": "an error in a change of 1.63 eV, against a bar of 0.50 and 1.60 for predicting no change"}}, "known_limit": "Against 12 measured cases on GaN and SiC, ten of this method's conduction edges were within about 0.8 eV, as often high as low. MgO's was about 3 eV too low, and that of an oxide of Al and Ti 1.5 eV too high. So a change in the barrier for electrons between insulators was no better than predicting none.", "caveats": ["By our own rule, a cell is partly crystallised if its cations' strongest Bragg peak is over half a perfect crystal's. Glassy ones have 0.15 to 0.4 of it, and some lie between.", "The hybrid's gaps of these glasses can miss those of real films by about 2 eV either way. Silica's is 9.9 eV against a measured 8.9 (Afanas'ev and Stesmans, 2000), and MgO's barriers on GaN are 2.3 eV for holes and 0.1 for electrons, against a measured 1.2 and 2.8 (Supardan and colleagues, 2019)."], "why_null": "On GaN, this method put the conduction edge about 3 eV too low for MgO, and 1.5 eV too high for an oxide of Al and Ti, so it gives no barrier for electrons for insulators like those.", "quench_ps": 13.8, "partly_crystallised": false, "strongest_bragg_peak_of_the_cations": 0.219, "barriers_ev": {"electrons": null, "holes": 3.567}, "r2scan_gap_at_one_k_point_ev": 0.043, "largest_force_left_ev_angstrom": 0.184, "structure_from_learned_potential": {"lattice_angstrom": [[9.228, 5.328, 0.0], [-9.228, 5.328, 0.0], [0.0, 0.0, 49.235]], "sites_fractional": [["Si", 0.9983, 0.5003, 0.5565], ["Si", 0.1649, 0.8327, 0.5568], ["Si", 0.0024, 0.0031, 0.5573], ["Si", 0.1689, 0.3412, 0.5559], ["Si", 0.3351, 0.6712, 0.5571], ["Si", 0.3316, 0.1706, 0.5565], ["Si", 0.5012, 0.504, 0.5569], ["Si", 0.6695, 0.8383, 0.5569], ["Si", 0.501, 0.0029, 0.558], ["Si", 0.6648, 0.3393, 0.5572], ["Si", 0.8338, 0.6702, 0.557], ["Si", 0.838, 0.1715, 0.556], ["C", 0.167, 0.6673, 0.5439], ["C", 0.3342, 0.0031, 0.5447], ["C", 0.1666, 0.1712, 0.5439], ["C", 0.3359, 0.505, 0.5437], ["C", 0.502, 0.838, 0.5442], ["C", 0.4984, 0.3363, 0.5437], ["C", 0.6666, 0.6701, 0.544], ["C", 0.8354, 0.0027, 0.5438], ["C", 0.6677, 0.1706, 0.5449], ["C", 0.8327, 0.5026, 0.5438], ["C", 0.0006, 0.8366, 0.5438], ["C", 0.0019, 0.3366, 0.5429], ["Si", 0.1666, 0.6666, 0.5057], ["Si", 0.3336, 0.0005, 0.506], ["Si", 0.1664, 0.1672, 0.5056], ["Si", 0.3339, 0.5009, 0.5055], ["Si", 0.5003, 0.8342, 0.5058], ["Si", 0.4997, 0.3339, 0.5056], ["Si", 0.6665, 0.6672, 0.5057], ["Si", 0.8337, 0.0001, 0.5056], ["Si", 0.6665, 0.1672, 0.5061], ["Si", 0.8332, 0.5004, 0.5057], ["Si", 0.9999, 0.8338, 0.5057], ["Si", 0.0003, 0.3339, 0.5052], ["C", 0.1667, 0.5, 0.4928], ["C", 0.3333, 0.8333, 0.4928], ["C", 0.1667, 1.0, 0.4928], ["C", 0.3333, 0.3333, 0.4928], ["C", 0.5, 0.6667, 0.4928], ["C", 0.5, 0.1667, 0.4928], ["C", 0.6667, 0.5, 0.4928], ["C", 0.8333, 0.8333, 0.4928], ["C", 0.6667, 1.0, 0.4928], ["C", 0.8333, 0.3333, 0.4928], ["C", 0.0, 0.6667, 0.4928], ["C", 0.0, 0.1667, 0.4928], ["Si", 0.1667, 0.5, 0.4543], ["Si", 0.3333, 0.8333, 0.4543], ["Si", 0.1667, 1.0, 0.4543], ["Si", 0.3333, 0.3333, 0.4543], ["Si", 0.5, 0.6667, 0.4543], ["Si", 0.5, 0.1667, 0.4543], ["Si", 0.6667, 0.5, 0.4543], ["Si", 0.8333, 0.8333, 0.4543], ["Si", 0.6667, 1.0, 0.4543], ["Si", 0.8333, 0.3333, 0.4543], ["Si", 0.0, 0.6667, 0.4543], ["Si", 0.0, 0.1667, 0.4543], ["C", 0.1667, 0.6667, 0.4415], ["C", 0.3333, 0.0, 0.4415], ["C", 0.1667, 0.1667, 0.4415], ["C", 0.3333, 0.5, 0.4415], ["C", 0.5, 0.8333, 0.4415], ["C", 0.5, 0.3333, 0.4415], ["C", 0.6667, 0.6667, 0.4415], ["C", 0.8333, 0.0, 0.4415], ["C", 0.6667, 0.1667, 0.4415], ["C", 0.8333, 0.5, 0.4415], ["C", 0.0, 0.8333, 0.4415], ["C", 0.0, 0.3333, 0.4415], ["Si", 0.1667, 0.6667, 0.4032], ["Si", 0.3333, 0.0, 0.4032], ["Si", 0.1667, 0.1667, 0.4032], ["Si", 0.3333, 0.5, 0.4032], ["Si", 0.5, 0.8333, 0.4032], ["Si", 0.5, 0.3333, 0.4032], ["Si", 0.6667, 0.6667, 0.4032], ["Si", 0.8333, 0.0, 0.4032], ["Si", 0.6667, 0.1667, 0.4032], ["Si", 0.8333, 0.5, 0.4032], ["Si", 0.0, 0.8333, 0.4032], ["Si", 0.0, 0.3333, 0.4032], ["C", 1.0, 0.5, 0.3905], ["C", 0.1667, 0.8333, 0.3905], ["C", 0.0, 0.0, 0.3905], ["C", 0.1667, 0.3333, 0.3905], ["C", 0.3333, 0.6667, 0.3905], ["C", 0.3333, 0.1667, 0.3905], ["C", 0.5, 0.5, 0.3905], ["C", 0.6667, 0.8333, 0.3905], ["C", 0.5, 1.0, 0.3905], ["C", 0.6667, 0.3333, 0.3905], ["C", 0.8333, 0.6667, 0.3905], ["C", 0.8333, 0.1667, 0.3905], ["Si", 1.0, 0.5, 0.352], ["Si", 0.1667, 0.8333, 0.352], ["Si", 0.0, 0.0, 0.352], ["Si", 0.1667, 0.3333, 0.352], ["Si", 0.3333, 0.6667, 0.352], ["Si", 0.3333, 0.1667, 0.352], ["Si", 0.5, 0.5, 0.352], ["Si", 0.6667, 0.8333, 0.352], ["Si", 0.5, 1.0, 0.352], ["Si", 0.6667, 0.3333, 0.352], ["Si", 0.8333, 0.6667, 0.352], ["Si", 0.8333, 0.1667, 0.352], ["C", 0.1667, 0.6667, 0.3392], ["C", 0.3333, 0.0, 0.3392], ["C", 0.1667, 0.1667, 0.3392], ["C", 0.3333, 0.5, 0.3392], ["C", 0.5, 0.8333, 0.3392], ["C", 0.5, 0.3333, 0.3392], ["C", 0.6667, 0.6667, 0.3392], ["C", 0.8333, 0.0, 0.3392], ["C", 0.6667, 0.1667, 0.3392], ["C", 0.8333, 0.5, 0.3392], ["C", 0.0, 0.8333, 0.3392], ["C", 0.0, 0.3333, 0.3392], ["H", 0.1667, 0.6667, 0.3175], ["H", 0.3333, 0.0, 0.3175], ["H", 0.1667, 0.1667, 0.3175], ["H", 0.3333, 0.5, 0.3175], ["H", 0.5, 0.8333, 0.3175], ["H", 0.5, 0.3333, 0.3175], ["H", 0.6667, 0.6667, 0.3175], ["H", 0.8333, 0.0, 0.3175], ["H", 0.6667, 0.1667, 0.3175], ["H", 0.8333, 0.5, 0.3175], ["H", 0.0, 0.8333, 0.3175], ["H", 0.0, 0.3333, 0.3175], ["Si", 0.0064, 0.5026, 0.0001], ["Si", 0.1687, 0.836, 0.9983], ["Si", 0.0062, 0.0101, 0.9988], ["Si", 0.1686, 0.3375, 0.9998], ["Si", 0.337, 0.6691, 0.0001], ["Si", 0.3372, 0.1676, 0.9995], ["Si", 0.4998, 0.5, 0.0002], ["Si", 0.6698, 0.8372, 0.9982], ["Si", 0.4998, 0.9976, 0.9995], ["Si", 0.6693, 0.337, 0.9994], ["Si", 0.8359, 0.6679, 0.0005], ["Si", 0.8339, 0.1724, 0.9981], ["C", 0.1706, 0.6713, 0.0127], ["C", 0.3339, 0.9999, 0.0125], ["C", 0.1711, 0.1712, 0.0127], ["C", 0.3345, 0.5023, 0.0134], ["C", 0.5039, 0.8344, 0.0129], ["C", 0.5024, 0.3346, 0.0129], ["C", 0.6689, 0.6695, 0.0123], ["C", 0.836, 0.004, 0.0115], ["C", 0.6658, 0.168, 0.0122], ["C", 0.8368, 0.5018, 0.013], ["C", 0.0025, 0.8386, 0.0119], ["C", 0.0016, 0.3348, 0.0129], ["Si", 0.1675, 0.6678, 0.0508], ["Si", 0.3333, 0.9997, 0.0507], ["Si", 0.1673, 0.1674, 0.0508], ["Si", 0.3332, 0.5002, 0.0511], ["Si", 0.501, 0.8336, 0.0509], ["Si", 0.5003, 0.3332, 0.0509], ["Si", 0.667, 0.6675, 0.0507], ["Si", 0.8337, 0.0007, 0.0502], ["Si", 0.6665, 0.1669, 0.0505], ["Si", 0.8337, 0.4999, 0.051], ["Si", 0.0007, 0.8346, 0.0505], ["Si", 0.0, 0.3333, 0.0508], ["C", 0.1667, 0.5, 0.0638], ["C", 0.3333, 0.8333, 0.0638], ["C", 0.1667, 1.0, 0.0638], ["C", 0.3333, 0.3333, 0.0638], ["C", 0.5, 0.6667, 0.0638], ["C", 0.5, 0.1667, 0.0638], ["C", 0.6667, 0.5, 0.0638], ["C", 0.8333, 0.8333, 0.0638], ["C", 0.6667, 1.0, 0.0638], ["C", 0.8333, 0.3333, 0.0638], ["C", 0.0, 0.6667, 0.0638], ["C", 0.0, 0.1667, 0.0638], ["Si", 0.1667, 0.5, 0.1023], ["Si", 0.3333, 0.8333, 0.1023], ["Si", 0.1667, 1.0, 0.1023], ["Si", 0.3333, 0.3333, 0.1023], ["Si", 0.5, 0.6667, 0.1023], ["Si", 0.5, 0.1667, 0.1023], ["Si", 0.6667, 0.5, 0.1023], ["Si", 0.8333, 0.8333, 0.1023], ["Si", 0.6667, 1.0, 0.1023], ["Si", 0.8333, 0.3333, 0.1023], ["Si", 0.0, 0.6667, 0.1023], ["Si", 0.0, 0.1667, 0.1023], ["C", 0.1667, 0.6667, 0.1151], ["C", 0.3333, 0.0, 0.1151], ["C", 0.1667, 0.1667, 0.1151], ["C", 0.3333, 0.5, 0.1151], ["C", 0.5, 0.8333, 0.1151], ["C", 0.5, 0.3333, 0.1151], ["C", 0.6667, 0.6667, 0.1151], ["C", 0.8333, 0.0, 0.1151], ["C", 0.6667, 0.1667, 0.1151], ["C", 0.8333, 0.5, 0.1151], ["C", 0.0, 0.8333, 0.1151], ["C", 0.0, 0.3333, 0.1151], ["Si", 0.1667, 0.6667, 0.1534], ["Si", 0.3333, 0.0, 0.1534], ["Si", 0.1667, 0.1667, 0.1534], ["Si", 0.3333, 0.5, 0.1534], ["Si", 0.5, 0.8333, 0.1534], ["Si", 0.5, 0.3333, 0.1534], ["Si", 0.6667, 0.6667, 0.1534], ["Si", 0.8333, 0.0, 0.1534], ["Si", 0.6667, 0.1667, 0.1534], ["Si", 0.8333, 0.5, 0.1534], ["Si", 0.0, 0.8333, 0.1534], ["Si", 0.0, 0.3333, 0.1534], ["C", 1.0, 0.5, 0.1661], ["C", 0.1667, 0.8333, 0.1661], ["C", 0.0, 0.0, 0.1661], ["C", 0.1667, 0.3333, 0.1661], ["C", 0.3333, 0.6667, 0.1661], ["C", 0.3333, 0.1667, 0.1661], ["C", 0.5, 0.5, 0.1661], ["C", 0.6667, 0.8333, 0.1661], ["C", 0.5, 1.0, 0.1661], ["C", 0.6667, 0.3333, 0.1661], ["C", 0.8333, 0.6667, 0.1661], ["C", 0.8333, 0.1667, 0.1661], ["Si", 1.0, 0.5, 0.2046], ["Si", 0.1667, 0.8333, 0.2046], ["Si", 0.0, 0.0, 0.2046], ["Si", 0.1667, 0.3333, 0.2046], ["Si", 0.3333, 0.6667, 0.2046], ["Si", 0.3333, 0.1667, 0.2046], ["Si", 0.5, 0.5, 0.2046], ["Si", 0.6667, 0.8333, 0.2046], ["Si", 0.5, 1.0, 0.2046], ["Si", 0.6667, 0.3333, 0.2046], ["Si", 0.8333, 0.6667, 0.2046], ["Si", 0.8333, 0.1667, 0.2046], ["C", 0.1667, 0.6667, 0.2174], ["C", 0.3333, 0.0, 0.2174], ["C", 0.1667, 0.1667, 0.2174], ["C", 0.3333, 0.5, 0.2174], ["C", 0.5, 0.8333, 0.2174], ["C", 0.5, 0.3333, 0.2174], ["C", 0.6667, 0.6667, 0.2174], ["C", 0.8333, 0.0, 0.2174], ["C", 0.6667, 0.1667, 0.2174], ["C", 0.8333, 0.5, 0.2174], ["C", 0.0, 0.8333, 0.2174], ["C", 0.0, 0.3333, 0.2174], ["H", 0.1667, 0.6667, 0.2391], ["H", 0.3333, 0.0, 0.2391], ["H", 0.1667, 0.1667, 0.2391], ["H", 0.3333, 0.5, 0.2391], ["H", 0.5, 0.8333, 0.2391], ["H", 0.5, 0.3333, 0.2391], ["H", 0.6667, 0.6667, 0.2391], ["H", 0.8333, 0.0, 0.2391], ["H", 0.6667, 0.1667, 0.2391], ["H", 0.8333, 0.5, 0.2391], ["H", 0.0, 0.8333, 0.2391], ["H", 0.0, 0.3333, 0.2391], ["O", 0.8539, 0.179, 0.589], ["Sr", 0.1517, 0.1784, 0.7883], ["O", 0.1449, 0.7281, 0.748], ["Mg", 0.4507, 0.6182, 0.6798], ["O", 0.9033, 0.783, 0.8589], ["O", 0.998, 0.8969, 0.7545], ["Sr", 0.6833, 0.6788, 0.6227], ["Mg", 0.214, 0.2091, 0.9468], ["O", 0.6928, 0.523, 0.6591], ["Mg", 0.8508, 0.0211, 0.6112], ["Sr", 0.8579, 0.4527, 0.6805], ["O", 0.6678, 0.8397, 0.9646], ["Mg", 0.9489, 0.7329, 0.8249], ["Mg", 0.573, 0.8243, 0.7264], ["O", 0.0141, 0.5078, 0.9674], ["Sr", 0.9909, 0.6569, 0.6195], ["O", 0.9402, 0.5939, 0.9156], ["Mg", 0.5301, 0.982, 0.8757], ["Sr", 0.1522, 0.5114, 0.7723], ["Mg", 0.4946, 0.7559, 0.8353], ["O", 0.3363, 0.3442, 0.6368], ["Sr", 0.6947, 0.1642, 0.7366], ["O", 0.6834, 0.9487, 0.7592], ["Mg", 0.3396, 0.4977, 0.9466], ["O", 0.3901, 0.6481, 0.7424], ["Mg", 0.9554, 0.7148, 0.7349], ["O", 0.1585, 0.8333, 0.965], ["O", 0.7074, 0.8717, 0.8333], ["O", 0.6779, 0.8503, 0.5904], ["Sr", 0.2989, 0.9911, 0.8322], ["O", 0.1412, 0.3751, 0.8127], ["Mg", 0.1247, 0.8551, 0.7781], ["Sr", 0.3186, 0.0826, 0.7262], ["Mg", 0.5046, 0.3493, 0.6694], ["O", 0.6435, 0.7815, 0.693], ["O", 0.256, 0.5844, 0.6908], ["O", 0.2002, 0.8225, 0.6569], ["O", 0.6652, 0.9763, 0.6389], ["O", 0.8302, 0.1793, 0.9659], ["O", 0.1596, 0.824, 0.5893], ["Sr", 0.7286, 0.1376, 0.8166], ["O", 0.5016, 0.9978, 0.5918], ["O", 0.3397, 0.1633, 0.9665], ["O", 0.6762, 0.3497, 0.9662], ["O", 0.3768, 0.652, 0.8042], ["Sr", 0.5835, 0.3697, 0.8498], ["Mg", 0.7683, 0.6998, 0.6816], ["Mg", 0.7864, 0.971, 0.6682], ["O", 0.5941, 0.2731, 0.705], ["Sr", 0.8359, 0.0389, 0.9318], ["O", 0.5706, 0.1391, 0.8495], ["Mg", 0.461, 0.2322, 0.784], ["O", 0.8886, 0.8486, 0.918], ["Mg", 0.4826, 0.3285, 0.6115], ["O", 0.3827, 0.8325, 0.8523], ["O", 0.0318, 0.474, 0.6455], ["O", 0.5054, 0.2024, 0.6446], ["O", 0.6517, 0.561, 0.8857], ["O", 0.0231, 0.0257, 0.9651], ["O", 0.4165, 0.6642, 0.6414], ["O", 0.583, 0.991, 0.9124], ["Mg", 0.2228, 0.6467, 0.6561], ["Mg", 0.0642, 0.8819, 0.6747], ["O", 0.7446, 0.5895, 0.8157], ["O", 0.1752, 0.356, 0.5897], ["Mg", 0.2735, 0.7162, 0.7194], ["O", 0.8813, 0.8586, 0.6555], ["O", 0.3879, 0.288, 0.8158], ["O", 0.3207, 0.348, 0.9169], ["O", 0.4925, 0.4969, 0.9678], ["Mg", 0.1606, 0.191, 0.6103], ["Sr", 0.7693, 0.8026, 0.782], ["Sr", 0.417, 0.8463, 0.7735], ["O", 0.4337, 0.6549, 0.9182], ["Sr", 0.6588, 0.6453, 0.9355], ["O", 0.9899, 0.4859, 0.5892], ["O", 0.8306, 0.6714, 0.5895], ["O", 0.8417, 0.6647, 0.9671], ["Sr", 0.1549, 0.3005, 0.6717], ["O", 0.0085, 0.0151, 0.5905], ["O", 0.7593, 0.5685, 0.7491], ["Mg", 0.8734, 0.6974, 0.8943], ["O", 0.1107, 0.7244, 0.8097], ["Sr", 0.6966, 0.2038, 0.6189], ["Sr", 0.3092, 0.9932, 0.6201], ["Sr", 0.1789, 0.5917, 0.8397], ["O", 0.647, 0.342, 0.5899], ["Mg", 0.0166, 0.3521, 0.6123], ["O", 0.4497, 0.9253, 0.7216], ["Mg", 0.51, 0.8343, 0.612], ["Mg", 0.3337, 0.4367, 0.7334], ["Sr", 0.5335, 0.0338, 0.6762], ["O", 0.4894, 0.98, 0.9668], ["O", 0.9377, 0.7003, 0.6966], ["O", 0.3419, 0.6684, 0.967], ["Sr", 0.5193, 0.161, 0.9377], ["O", 0.3482, 0.6738, 0.5901], ["O", 0.1762, 0.3422, 0.9668], ["Mg", 0.3445, 0.5117, 0.6116], ["O", 0.0181, 0.9395, 0.8118], ["O", 0.3218, 0.177, 0.59], ["Sr", 0.1721, 0.6653, 0.9342], ["O", 0.0017, 0.181, 0.6345], ["O", 0.4216, 0.3207, 0.7527], ["Mg", 0.7405, 0.4807, 0.7837], ["O", 0.4984, 0.5015, 0.5906], ["O", 0.4451, 0.4458, 0.6994], ["O", 0.4579, 0.5687, 0.8515], ["O", 0.6661, 0.2743, 0.7851], ["O", 0.145, 0.0699, 0.6945], ["O", 0.3236, 0.0232, 0.7816], ["Mg", 0.5041, 0.8351, 0.9433], ["Mg", 0.4341, 0.514, 0.892], ["Mg", 0.3554, 0.4595, 0.8186], ["O", 0.1307, 0.3054, 0.7463], ["Mg", 0.5843, 0.4257, 0.7269], ["O", 0.799, 0.1136, 0.6969], ["Mg", 0.9942, 0.8433, 0.9494], ["Mg", 0.8524, 0.4976, 0.9498], ["Sr", 0.968, 0.0687, 0.7255], ["Mg", 0.6861, 0.6793, 0.8524], ["Mg", 0.9158, 0.956, 0.8438]]}, "structure_after_r2scan": {"lattice_angstrom": [[9.228, 5.328, 0.0], [-9.228, 5.328, 0.0], [0.0, 0.0, 49.235]], "sites_fractional": [["Si", 0.9978, 0.4974, 0.5564], ["Si", 0.1626, 0.8298, 0.5575], ["Si", 1.0, 0.9986, 0.5564], ["Si", 0.1662, 0.3355, 0.5559], ["Si", 0.3315, 0.6679, 0.5566], ["Si", 0.3284, 0.1634, 0.5562], ["Si", 0.499, 0.5029, 0.556], ["Si", 0.6666, 0.833, 0.5553], ["Si", 0.498, 0.9991, 0.5581], ["Si", 0.6638, 0.335, 0.5577], ["Si", 0.8315, 0.6665, 0.557], ["Si", 0.8341, 0.169, 0.5559], ["C", 0.1647, 0.6654, 0.544], ["C", 0.3319, 0.9984, 0.5447], ["C", 0.1653, 0.1675, 0.5438], ["C", 0.3322, 0.5012, 0.5437], ["C", 0.4991, 0.8346, 0.5441], ["C", 0.4968, 0.3332, 0.5444], ["C", 0.6654, 0.6663, 0.5434], ["C", 0.8333, 0.0008, 0.5437], ["C", 0.6646, 0.1672, 0.545], ["C", 0.831, 0.499, 0.5443], ["C", 0.9986, 0.8325, 0.5439], ["C", 1.0, 0.3329, 0.5432], ["Si", 0.1662, 0.6665, 0.5057], ["Si", 0.3332, 0.9994, 0.5059], ["Si", 0.1663, 0.1668, 0.5054], ["Si", 0.333, 0.5002, 0.5054], ["Si", 0.4996, 0.8338, 0.5056], ["Si", 0.4995, 0.3333, 0.5057], ["Si", 0.6665, 0.6664, 0.5053], ["Si", 0.8335, 0.0001, 0.5054], ["Si", 0.666, 0.1666, 0.506], ["Si", 0.8328, 0.4997, 0.5058], ["Si", 0.9997, 0.8329, 0.5057], ["Si", 0.0001, 0.3332, 0.5052], ["C", 0.1667, 0.5, 0.4928], ["C", 0.3333, 0.8333, 0.4928], ["C", 0.1667, 1.0, 0.4928], ["C", 0.3333, 0.3333, 0.4928], ["C", 0.5, 0.6667, 0.4928], ["C", 0.5, 0.1667, 0.4928], ["C", 0.6667, 0.5, 0.4928], ["C", 0.8333, 0.8333, 0.4928], ["C", 0.6667, 1.0, 0.4928], ["C", 0.8333, 0.3333, 0.4928], ["C", 0.0, 0.6667, 0.4928], ["C", 0.0, 0.1667, 0.4928], ["Si", 0.1667, 0.5, 0.4543], ["Si", 0.3333, 0.8333, 0.4543], ["Si", 0.1667, 1.0, 0.4543], ["Si", 0.3333, 0.3333, 0.4543], ["Si", 0.5, 0.6667, 0.4543], ["Si", 0.5, 0.1667, 0.4543], ["Si", 0.6667, 0.5, 0.4543], ["Si", 0.8333, 0.8333, 0.4543], ["Si", 0.6667, 1.0, 0.4543], ["Si", 0.8333, 0.3333, 0.4543], ["Si", 0.0, 0.6667, 0.4543], ["Si", 0.0, 0.1667, 0.4543], ["C", 0.1667, 0.6667, 0.4415], ["C", 0.3333, 0.0, 0.4415], ["C", 0.1667, 0.1667, 0.4415], ["C", 0.3333, 0.5, 0.4415], ["C", 0.5, 0.8333, 0.4415], ["C", 0.5, 0.3333, 0.4415], ["C", 0.6667, 0.6667, 0.4415], ["C", 0.8333, 0.0, 0.4415], ["C", 0.6667, 0.1667, 0.4415], ["C", 0.8333, 0.5, 0.4415], ["C", 0.0, 0.8333, 0.4415], ["C", 0.0, 0.3333, 0.4415], ["Si", 0.1667, 0.6667, 0.4032], ["Si", 0.3333, 0.0, 0.4032], ["Si", 0.1667, 0.1667, 0.4032], ["Si", 0.3333, 0.5, 0.4032], ["Si", 0.5, 0.8333, 0.4032], ["Si", 0.5, 0.3333, 0.4032], ["Si", 0.6667, 0.6667, 0.4032], ["Si", 0.8333, 0.0, 0.4032], ["Si", 0.6667, 0.1667, 0.4032], ["Si", 0.8333, 0.5, 0.4032], ["Si", 0.0, 0.8333, 0.4032], ["Si", 0.0, 0.3333, 0.4032], ["C", 1.0, 0.5, 0.3905], ["C", 0.1667, 0.8333, 0.3905], ["C", 0.0, 0.0, 0.3905], ["C", 0.1667, 0.3333, 0.3905], ["C", 0.3333, 0.6667, 0.3905], ["C", 0.3333, 0.1667, 0.3905], ["C", 0.5, 0.5, 0.3905], ["C", 0.6667, 0.8333, 0.3905], ["C", 0.5, 1.0, 0.3905], ["C", 0.6667, 0.3333, 0.3905], ["C", 0.8333, 0.6667, 0.3905], ["C", 0.8333, 0.1667, 0.3905], ["Si", 1.0, 0.5, 0.352], ["Si", 0.1667, 0.8333, 0.352], ["Si", 0.0, 0.0, 0.352], ["Si", 0.1667, 0.3333, 0.352], ["Si", 0.3333, 0.6667, 0.352], ["Si", 0.3333, 0.1667, 0.352], ["Si", 0.5, 0.5, 0.352], ["Si", 0.6667, 0.8333, 0.352], ["Si", 0.5, 1.0, 0.352], ["Si", 0.6667, 0.3333, 0.352], ["Si", 0.8333, 0.6667, 0.352], ["Si", 0.8333, 0.1667, 0.352], ["C", 0.1667, 0.6667, 0.3392], ["C", 0.3333, 0.0, 0.3392], ["C", 0.1667, 0.1667, 0.3392], ["C", 0.3333, 0.5, 0.3392], ["C", 0.5, 0.8333, 0.3392], ["C", 0.5, 0.3333, 0.3392], ["C", 0.6667, 0.6667, 0.3392], ["C", 0.8333, 0.0, 0.3392], ["C", 0.6667, 0.1667, 0.3392], ["C", 0.8333, 0.5, 0.3392], ["C", 0.0, 0.8333, 0.3392], ["C", 0.0, 0.3333, 0.3392], ["H", 0.1667, 0.6667, 0.3175], ["H", 0.3333, 0.0, 0.3175], ["H", 0.1667, 0.1667, 0.3175], ["H", 0.3333, 0.5, 0.3175], ["H", 0.5, 0.8333, 0.3175], ["H", 0.5, 0.3333, 0.3175], ["H", 0.6667, 0.6667, 0.3175], ["H", 0.8333, 0.0, 0.3175], ["H", 0.6667, 0.1667, 0.3175], ["H", 0.8333, 0.5, 0.3175], ["H", 0.0, 0.8333, 0.3175], ["H", 0.0, 0.3333, 0.3175], ["Si", 0.0058, 0.5005, 0.0004], ["Si", 0.1683, 0.8339, 0.9983], ["Si", 0.0042, 0.0072, 0.9993], ["Si", 0.1666, 0.3346, 0.0002], ["Si", 0.3354, 0.6664, 0.0005], ["Si", 0.3367, 0.1655, 0.9997], ["Si", 0.4981, 0.4972, 0.0003], ["Si", 0.6686, 0.8345, 0.9989], ["Si", 0.4986, 0.9955, 0.0], ["Si", 0.6676, 0.3346, 0.9997], ["Si", 0.8344, 0.6645, 0.0004], ["Si", 0.8325, 0.1708, 0.9983], ["C", 0.1694, 0.6692, 0.0127], ["C", 0.3326, 0.9978, 0.0126], ["C", 0.1697, 0.1684, 0.0127], ["C", 0.3328, 0.4995, 0.0134], ["C", 0.5024, 0.8317, 0.013], ["C", 0.5008, 0.3325, 0.0129], ["C", 0.6674, 0.6664, 0.0121], ["C", 0.8345, 0.0019, 0.0116], ["C", 0.6643, 0.1658, 0.0124], ["C", 0.8358, 0.4994, 0.0129], ["C", 0.0009, 0.8356, 0.0117], ["C", 0.9998, 0.3322, 0.013], ["Si", 0.1676, 0.6678, 0.0509], ["Si", 0.3332, 0.9995, 0.0508], ["Si", 0.1674, 0.1672, 0.0509], ["Si", 0.3332, 0.5, 0.0512], ["Si", 0.5008, 0.8332, 0.051], ["Si", 0.5003, 0.3331, 0.051], ["Si", 0.6669, 0.6671, 0.0507], ["Si", 0.8337, 0.0007, 0.0504], ["Si", 0.6665, 0.1668, 0.0506], ["Si", 0.8338, 0.4998, 0.051], ["Si", 0.0006, 0.8343, 0.0505], ["Si", 1.0, 0.3331, 0.0509], ["C", 0.1667, 0.5, 0.0638], ["C", 0.3333, 0.8333, 0.0638], ["C", 0.1667, 1.0, 0.0638], ["C", 0.3333, 0.3333, 0.0638], ["C", 0.5, 0.6667, 0.0638], ["C", 0.5, 0.1667, 0.0638], ["C", 0.6667, 0.5, 0.0638], ["C", 0.8333, 0.8333, 0.0638], ["C", 0.6667, 1.0, 0.0638], ["C", 0.8333, 0.3333, 0.0638], ["C", 0.0, 0.6667, 0.0638], ["C", 0.0, 0.1667, 0.0638], ["Si", 0.1667, 0.5, 0.1023], ["Si", 0.3333, 0.8333, 0.1023], ["Si", 0.1667, 1.0, 0.1023], ["Si", 0.3333, 0.3333, 0.1023], ["Si", 0.5, 0.6667, 0.1023], ["Si", 0.5, 0.1667, 0.1023], ["Si", 0.6667, 0.5, 0.1023], ["Si", 0.8333, 0.8333, 0.1023], ["Si", 0.6667, 1.0, 0.1023], ["Si", 0.8333, 0.3333, 0.1023], ["Si", 0.0, 0.6667, 0.1023], ["Si", 0.0, 0.1667, 0.1023], ["C", 0.1667, 0.6667, 0.1151], ["C", 0.3333, 0.0, 0.1151], ["C", 0.1667, 0.1667, 0.1151], ["C", 0.3333, 0.5, 0.1151], ["C", 0.5, 0.8333, 0.1151], ["C", 0.5, 0.3333, 0.1151], ["C", 0.6667, 0.6667, 0.1151], ["C", 0.8333, 0.0, 0.1151], ["C", 0.6667, 0.1667, 0.1151], ["C", 0.8333, 0.5, 0.1151], ["C", 0.0, 0.8333, 0.1151], ["C", 0.0, 0.3333, 0.1151], ["Si", 0.1667, 0.6667, 0.1534], ["Si", 0.3333, 0.0, 0.1534], ["Si", 0.1667, 0.1667, 0.1534], ["Si", 0.3333, 0.5, 0.1534], ["Si", 0.5, 0.8333, 0.1534], ["Si", 0.5, 0.3333, 0.1534], ["Si", 0.6667, 0.6667, 0.1534], ["Si", 0.8333, 0.0, 0.1534], ["Si", 0.6667, 0.1667, 0.1534], ["Si", 0.8333, 0.5, 0.1534], ["Si", 0.0, 0.8333, 0.1534], ["Si", 0.0, 0.3333, 0.1534], ["C", 1.0, 0.5, 0.1661], ["C", 0.1667, 0.8333, 0.1661], ["C", 0.0, 0.0, 0.1661], ["C", 0.1667, 0.3333, 0.1661], ["C", 0.3333, 0.6667, 0.1661], ["C", 0.3333, 0.1667, 0.1661], ["C", 0.5, 0.5, 0.1661], ["C", 0.6667, 0.8333, 0.1661], ["C", 0.5, 1.0, 0.1661], ["C", 0.6667, 0.3333, 0.1661], ["C", 0.8333, 0.6667, 0.1661], ["C", 0.8333, 0.1667, 0.1661], ["Si", 1.0, 0.5, 0.2046], ["Si", 0.1667, 0.8333, 0.2046], ["Si", 0.0, 0.0, 0.2046], ["Si", 0.1667, 0.3333, 0.2046], ["Si", 0.3333, 0.6667, 0.2046], ["Si", 0.3333, 0.1667, 0.2046], ["Si", 0.5, 0.5, 0.2046], ["Si", 0.6667, 0.8333, 0.2046], ["Si", 0.5, 1.0, 0.2046], ["Si", 0.6667, 0.3333, 0.2046], ["Si", 0.8333, 0.6667, 0.2046], ["Si", 0.8333, 0.1667, 0.2046], ["C", 0.1667, 0.6667, 0.2174], ["C", 0.3333, 0.0, 0.2174], ["C", 0.1667, 0.1667, 0.2174], ["C", 0.3333, 0.5, 0.2174], ["C", 0.5, 0.8333, 0.2174], ["C", 0.5, 0.3333, 0.2174], ["C", 0.6667, 0.6667, 0.2174], ["C", 0.8333, 0.0, 0.2174], ["C", 0.6667, 0.1667, 0.2174], ["C", 0.8333, 0.5, 0.2174], ["C", 0.0, 0.8333, 0.2174], ["C", 0.0, 0.3333, 0.2174], ["H", 0.1667, 0.6667, 0.2391], ["H", 0.3333, 0.0, 0.2391], ["H", 0.1667, 0.1667, 0.2391], ["H", 0.3333, 0.5, 0.2391], ["H", 0.5, 0.8333, 0.2391], ["H", 0.5, 0.3333, 0.2391], ["H", 0.6667, 0.6667, 0.2391], ["H", 0.8333, 0.0, 0.2391], ["H", 0.6667, 0.1667, 0.2391], ["H", 0.8333, 0.5, 0.2391], ["H", 0.0, 0.8333, 0.2391], ["H", 0.0, 0.3333, 0.2391], ["O", 0.844, 0.1749, 0.5895], ["Sr", 0.1352, 0.1256, 0.7884], ["O", 0.1215, 0.6633, 0.749], ["Mg", 0.4301, 0.5638, 0.6795], ["O", 0.8879, 0.7458, 0.8604], ["O", 0.9894, 0.8485, 0.7571], ["Sr", 0.6806, 0.6764, 0.6232], ["Mg", 0.2039, 0.1966, 0.9481], ["O", 0.6724, 0.4901, 0.6578], ["Mg", 0.8403, 0.0092, 0.6064], ["Sr", 0.8314, 0.4114, 0.6813], ["O", 0.667, 0.8351, 0.9651], ["Mg", 0.9303, 0.6938, 0.8265], ["Mg", 0.5503, 0.7554, 0.7288], ["O", 0.0139, 0.5044, 0.9677], ["Sr", 0.9838, 0.6422, 0.619], ["O", 0.9343, 0.5627, 0.9145], ["Mg", 0.5048, 0.9337, 0.8784], ["Sr", 0.1343, 0.4596, 0.774], ["Mg", 0.4711, 0.7077, 0.838], ["O", 0.3392, 0.3122, 0.6371], ["Sr", 0.7075, 0.1182, 0.737], ["O", 0.67, 0.8885, 0.7589], ["Mg", 0.3321, 0.4886, 0.9473], ["O", 0.3664, 0.585, 0.7443], ["Mg", 0.9364, 0.6649, 0.7374], ["O", 0.1574, 0.8293, 0.9648], ["O", 0.6856, 0.8376, 0.837], ["O", 0.672, 0.8373, 0.5887], ["Sr", 0.2774, 0.9447, 0.8344], ["O", 0.1167, 0.3196, 0.8149], ["Mg", 0.121, 0.8027, 0.7778], ["Sr", 0.3569, 0.0791, 0.7149], ["Mg", 0.484, 0.3155, 0.6655], ["O", 0.6106, 0.7166, 0.6949], ["O", 0.2378, 0.5361, 0.6907], ["O", 0.1812, 0.7837, 0.6569], ["O", 0.68, 0.9515, 0.6362], ["O", 0.8265, 0.1768, 0.9659], ["O", 0.1581, 0.823, 0.5903], ["Sr", 0.7051, 0.097, 0.821], ["O", 0.4975, 0.9932, 0.5924], ["O", 0.3386, 0.1599, 0.9666], ["O", 0.6725, 0.345, 0.9664], ["O", 0.3515, 0.6038, 0.8068], ["Sr", 0.5511, 0.3258, 0.8531], ["Mg", 0.7517, 0.666, 0.6814], ["Mg", 0.8482, 0.994, 0.6604], ["O", 0.6329, 0.2625, 0.7141], ["Sr", 0.8313, 0.0308, 0.9337], ["O", 0.5398, 0.0924, 0.8524], ["Mg", 0.4447, 0.1774, 0.7846], ["O", 0.8902, 0.8364, 0.9174], ["Mg", 0.4772, 0.3327, 0.606], ["O", 0.3561, 0.7821, 0.8552], ["O", 0.0118, 0.4407, 0.6455], ["O", 0.4996, 0.1376, 0.6576], ["O", 0.6386, 0.5298, 0.8885], ["O", 0.0176, 0.02, 0.9653], ["O", 0.4049, 0.6422, 0.6424], ["O", 0.5764, 0.9738, 0.9139], ["Mg", 0.2031, 0.6101, 0.6569], ["Mg", 0.0503, 0.8369, 0.6764], ["O", 0.7237, 0.5459, 0.8195], ["O", 0.1712, 0.3432, 0.5904], ["Mg", 0.2576, 0.6615, 0.7209], ["O", 0.8789, 0.8256, 0.6569], ["O", 0.37, 0.2417, 0.8161], ["O", 0.2989, 0.325, 0.9165], ["O", 0.4882, 0.4916, 0.9676], ["Mg", 0.1566, 0.1743, 0.6099], ["Sr", 0.7631, 0.7589, 0.7832], ["Sr", 0.4106, 0.7988, 0.7746], ["O", 0.4272, 0.6403, 0.9178], ["Sr", 0.655, 0.6424, 0.9365], ["O", 0.9949, 0.4818, 0.5891], ["O", 0.8248, 0.6646, 0.5897], ["O", 0.8402, 0.659, 0.9668], ["Sr", 0.1449, 0.2695, 0.6739], ["O", 0.0041, 0.0082, 0.5895], ["O", 0.7406, 0.5403, 0.7548], ["Mg", 0.8621, 0.669, 0.8961], ["O", 0.0828, 0.673, 0.811], ["Sr", 0.6814, 0.1864, 0.6218], ["Sr", 0.3029, 0.9819, 0.6236], ["Sr", 0.1523, 0.5438, 0.8417], ["O", 0.6455, 0.3313, 0.5911], ["Mg", 0.0061, 0.336, 0.6114], ["O", 0.4391, 0.8678, 0.7223], ["Mg", 0.5088, 0.8271, 0.6091], ["Mg", 0.3125, 0.3759, 0.7348], ["Sr", 0.544, 0.9392, 0.676], ["O", 0.4875, 0.9755, 0.9674], ["O", 0.9127, 0.6584, 0.699], ["O", 0.3393, 0.6628, 0.9671], ["Sr", 0.5196, 0.1549, 0.9386], ["O", 0.3429, 0.6697, 0.5898], ["O", 0.171, 0.3356, 0.9671], ["Mg", 0.3364, 0.509, 0.61], ["O", 0.9952, 0.9033, 0.8144], ["O", 0.3184, 0.1628, 0.59], ["Sr", 0.169, 0.6582, 0.9345], ["O", 0.994, 0.15, 0.6351], ["O", 0.405, 0.2667, 0.7529], ["Mg", 0.7214, 0.4362, 0.7878], ["O", 0.4941, 0.5043, 0.59], ["O", 0.4156, 0.3796, 0.6992], ["O", 0.4436, 0.5211, 0.8526], ["O", 0.6552, 0.2308, 0.7877], ["O", 0.1366, 0.0323, 0.6934], ["O", 0.3173, 0.9656, 0.7857], ["Mg", 0.4993, 0.8268, 0.9452], ["Mg", 0.4246, 0.4901, 0.8937], ["Mg", 0.3315, 0.4091, 0.8205], ["O", 0.1065, 0.25, 0.7472], ["Mg", 0.5823, 0.3937, 0.731], ["O", 0.8165, 0.0773, 0.6947], ["Mg", 0.9922, 0.8397, 0.9504], ["Mg", 0.8501, 0.4876, 0.9502], ["Sr", 0.9595, 0.0086, 0.7251], ["Mg", 0.6708, 0.6367, 0.8539], ["Mg", 0.8933, 0.9134, 0.8461]]}, "definitions": "The barrier for holes is the channel's valence edge less the insulator's, and that for electrons is the insulator's conduction edge less the channel's. By our own rule, the glass's valence edge passes over one filled level for every 20 anions, which in oxides usually puts it 0.2 to 0.7 eV under the highest, and with nitrogen can put it further. Its conduction edge passes over up to as many empty levels that are spread over fewer than ten atoms.", "run_times": ["r²SCAN and HSE06 on the channel's crystal (8 atoms): 8 s on 16 vCPUs (Intel Xeon).", "melt, quench and vibrations of the glass with PET-MAD, 6 runs (120 atoms): 2,006 to 2,578 s each on 4 vCPUs (AMD EPYC).", "r²SCAN relaxation of the glass in the DFT code, 6 runs (120 atoms): 99 to 518 s each on 16 vCPUs (AMD EPYC, Intel Xeon).", "levels of the glass in the DFT code, once with HSE06 and twice with dielectric-dependent PBE0, 6 runs (120 atoms): 334 to 900 s each on 16 vCPUs (AMD EPYC, Intel Xeon).", "melt and quench of the insulator on the channel with PET-MAD, 10 runs (290 atoms): 905 to 1,876 s each on 16 vCPUs (AMD EPYC, Intel Xeon).", "r²SCAN relaxation of the stack in the DFT code, 10 runs (386 atoms): 209 to 1,220 s each on 16 vCPUs (AMD EPYC, Intel Xeon)."]}